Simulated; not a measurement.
{"formula": "La2Cu2O2TeSe", "space_group": "P4mm", "property": "effective masses", "method": {"name": "r²SCAN without spin–orbit coupling or phonons, as the bare bands' conductivity masses, averaged over each edge's carriers at 300 K", "program": "The DFT code and BoltzTraP2 26.3.1", "known_error": "In our tests against HSE06 with spin–orbit coupling, r²SCAN's mean masses were 8% off for the electrons of 12 semiconductors and 13% off for the holes of nine, which were mostly too light."}, "notes": ["A carrier's mass is the harmonic mean over directions.", "The distance to the next band is the least at one k-point, among the states within 0.1 eV of the edge.", "Spin–orbit coupling on its heavy atoms can change the masses markedly.", "The remaining notes are on the crystal's structure and ground state.", "r²SCAN binds monovalent Cu in oxides too weakly against divalent Cu and the metal, by about 0.1 eV for each Cu atom in our test against measurement. So it makes Cu₂O unstable against CuO and Cu, though the real one is stable.", "r²SCAN puts Cu's and Ag's filled d levels too high, so such a compound's gap is typically 0.6 to 1.1 eV too narrow, and can close.", "With spin–orbit coupling a gap in r²SCAN is usually too narrow, so it needn't be nearer the real one than the gap without."], "structure": {"cell": {"a": 4.117, "c": 9.111}, "sites": [["La", "1a", 0, 0, 0], ["La", "1b", 0.5, 0.5, 0.2658], ["Cu", "2c", 0.5, 0, 0.6597], ["O", "2c", 0.5, 0, 0.134], ["Te", "1a", 0, 0, 0.4768], ["Se", "1b", 0.5, 0.5, 0.8172]], "relaxed_in": "r²SCAN", "starting_structure": "a calculated one from the Open Quantum Materials Database"}, "values": {"electron_mass_mₑ": 0.58, "electron_masses_by_direction_mₑ": {"in the ab plane": 0.41, "along c": 2.8}, "electron_density_of_states_mass_mₑ": 0.73, "effective_density_of_conduction_states_at_300_K_per_cm3": 1.6e+19, "conduction_bottom_at": "Γ", "distance_to_the_next_conduction_band_eV": 0.21, "hole_mass_mₑ": 0.67, "hole_masses_by_direction_mₑ": {"in the ab plane": 0.49, "along c": 2.8}, "hole_density_of_states_mass_mₑ": 1.8, "effective_density_of_valence_states_at_300_K_per_cm3": 6.3e+19, "valence_top_at": "Γ", "distance_to_the_next_valence_band_eV": 0.0}, "ground_state": {"method": "r²SCAN", "program": "dft", "energy_above_hull_meV_per_atom": 9, "magnetic_order": "none"}, "notes_on_the_results": {"notes": ["Two bands meet at the valence top."]}, "run_times": {"this_property": ["r²SCAN single point with band energies, 3 runs (8 atoms, 64 k-points): from 9 s (bands at 1 k-point) to 34 s (bands at 134 k-points) on 4 vCPUs (AMD EPYC), summing to 58 s.", "r²SCAN single point with band energies, 4 runs (8 atoms, 64 k-points): from 11 s (bands at 222 k-points) to 15 s (bands at 320 k-points) on 16 vCPUs (AMD EPYC), summing to 51 s.", "BoltzTraP2, band interpolation and Boltzmann transport (8 atoms, 4 bands, 636 irreducible k-points): 32 s on 4 vCPUs (AMD EPYC).", "Together these used 20 vCPU-minutes."]}}